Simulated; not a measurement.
{"formula": "ZrTe3", "space_group": "P2_1/m", "property": "lattice thermal conductivity", "of": {"temperature_K": 600}, "method": {"name": "the phonons' Boltzmann equation with three-phonon, four-phonon and isotope scattering but none by electrons, and wave-like tunnelling between branches, on forces from r²SCAN+rVV10", "program": "The DFT code, phono3py 4.13 and FourPhonon 1.3, with our own scripts for the force constants", "known_error": "In our test on six metals, against the lattice's part in published calculations that have the electrons' scattering, three came within 15% and three were about 2 to 4 times too high, and four carbides and nitrides that we checked for their high values were 4 to 9 times too high."}, "notes": ["The conductivity is a mean over directions, for the perfect lattice as it is at 0 K, whether or not that survives to this temperature.", "The force constants were fitted to the forces in 178 randomly displaced supercells, without the long-range forces of Born charges, which need a gap.", "Across weak bonds the value is the least sure: in three layered crystals, other random supercells moved it by 11 to 24%, and the ratio of the best direction to the worst by up to 37%.", "The strongest bonds set the cubic forces' share, which says little of a loosely held atom.", "The carriers' medians are weighted by the heat that each mode carries, and that of the free path needn't be the product of the other two. These medians follow whichever modes still carry the heat, so more scattering can raise them.", "The carriers' speed along a direction is only its part that way, and the figures that name no direction are of the mean.", "Branches are counted from the lowest at each wavevector.", "The phonons' mesh has 1,309 wavevectors, and a listed mode's share of the heat is that of all its equivalent wavevectors together. The modes nearest Γ also stand for the longer waves that the mesh misses, so their shares, and those of the lowest frequencies, depend on the mesh.", "Tunnelling between branches is in the conductivity, and is left out of the shares of the heat and of the medians. Tunnelling isn't calculated again for any figure in grains, with one isotope or without four-phonon scattering.", "The grains' walls are taken to scatter every phonon.", "The heat capacity and the diffusivity too are the vibrations' alone.", "The supercells' electrons are smeared by 0.2 eV, which weakens any anomaly that comes from the Fermi surface.", "Wavevectors q are in the reciprocal axes of the conventional cell.", "The values leave out spin–orbit coupling."], "caution": "Some of these results are doubtful; see the notes after them.", "values": {"conductivity_W_per_m_K": 2.0, "conductivity_by_axis_W_per_m_K": {"a": 2.2, "b": 3.2, "c": 0.48}, "principal_conductivities_W_per_m_K": [0.45, 2.2, 3.2], "isotopically_pure_conductivity_W_per_m_K": 2.0, "conductivity_in_100_nm_grains_W_per_m_K": 1.6, "lattice_thermal_diffusivity_mm2_per_s": 1.4, "isochoric_heat_capacity_MJ_per_m3_K": 1.39, "heat_carriers": {"median_free_path_nm": 17, "median_speed_km_per_s": 1.8, "median_lifetime_ps": 8.5, "percent_of_heat_capacity_that_carries_half_the_heat": 2.5}, "heat_carriers_along_the_best_direction": {"median_speed_km_per_s": 1.6, "median_lifetime_ps": 8.6, "percent_of_heat_capacity_that_carries_half_the_heat": 1.8}, "heat_carriers_along_the_worst_direction": {"median_speed_km_per_s": 1.1, "median_lifetime_ps": 29, "percent_of_heat_capacity_that_carries_half_the_heat": 0.12}, "frequency_below_which_heat_is_carried_cm-1": {"50%": 43, "90%": 88}, "percent_of_heat_by_frequency_cm-1": {"0 to 20": 16, "20 to 40": 30, "40 to 60": 28, "60 to 80": 12, "80 to 100": 6, "100 to 120": 3, "over 120": 5}, "percent_of_heat_by_branch": {"1": 27, "2": 23, "3": 21, "4": 7, "5": 3, "6": 2, "7 to 24": 16}, "modes_that_carry_the_most_heat": [{"branch": 3, "at": "q = (0, 1/17, 0)", "equivalent_wavevectors": 2, "frequency_cm-1": 18, "speed_km_per_s": 3.5, "lifetime_ps": 60, "percent_of_heat": 2.1}, {"branch": 1, "at": "q = (0, 1/17, 0)", "equivalent_wavevectors": 2, "frequency_cm-1": 7, "speed_km_per_s": 1.5, "lifetime_ps": 190, "percent_of_heat": 1.2}, {"branch": 2, "at": "q = (1/11, 0, 0)", "equivalent_wavevectors": 2, "frequency_cm-1": 8, "speed_km_per_s": 1.5, "lifetime_ps": 170, "percent_of_heat": 1.2}, {"branch": 3, "at": "q = (0, 1/17, 1/7)", "equivalent_wavevectors": 4, "frequency_cm-1": 21, "speed_km_per_s": 3.1, "lifetime_ps": 26, "percent_of_heat": 1.1}, {"branch": 2, "at": "q = (0, 1/17, 1/7)", "equivalent_wavevectors": 4, "frequency_cm-1": 13, "speed_km_per_s": 1.8, "lifetime_ps": 64, "percent_of_heat": 1.0}, {"branch": 3, "at": "q = (1/11, 1/17, 0)", "equivalent_wavevectors": 4, "frequency_cm-1": 24, "speed_km_per_s": 3.6, "lifetime_ps": 14, "percent_of_heat": 0.9}, {"branch": 3, "at": "q = (0, 0, 1/7)", "equivalent_wavevectors": 2, "frequency_cm-1": 12, "speed_km_per_s": 2.6, "lifetime_ps": 49, "percent_of_heat": 0.8}, {"branch": 1, "at": "q = (0, 1/17, 1/7)", "equivalent_wavevectors": 4, "frequency_cm-1": 9, "speed_km_per_s": 1.3, "lifetime_ps": 92, "percent_of_heat": 0.8}], "heat_capacity_weighted_anharmonic_linewidth_percent_of_frequency": 4.3, "cubic_forces_at_classical_thermal_displacements_percent_of_harmonic": 27, "four_phonon_percent_of_heat_carrying_phonons_scattering": 9, "tunnelling_percent_of_conductivity": 5}, "structure": {"cell": {"a": 5.902, "b": 3.944, "c": 10.241, "beta": 97.89}, "sites": [["Zr", "2e", 0.2104, 0.25, 0.3332], ["Te", "2e", 0.0706, 0.25, 0.83], ["Te", "2e", 0.5941, 0.25, 0.8366], ["Te", "2e", 0.7365, 0.25, 0.4466]], "relaxed_in": "r²SCAN+rVV10", "starting_structure": "a measured one from the Crystallography Open Database"}, "ground_state": {"method": "r²SCAN+rVV10", "program": "dft", "energy_above_hull_meV_per_atom": 0, "magnetic_order": "none"}, "notes_on_the_results": {"notes": ["Its phonons live so long that scattering by electrons, which is left out, may well dominate. So the conductivity may be several times too high, and fall too fast with temperature.", "The direction of the lowest principal value lies along the normal to a and b.", "In r²SCAN+rVV10 the crystal has no gap, or one of under 0.1 eV. Heat that electrons carry, which is most of a good metal's, is left out, and so is their scattering of phonons. In our test, InAs, InSb and black phosphorus, whose calculated gaps are under 0.1 eV, came within 13% of their measured conductivities. Cu, TiC and θ-TaN came within 15% of the lattice's part in published calculations that have that scattering, but W was 4 times as high. Al was about 2 to 3.5 times as high as published even without it. TiN, HfN, TaC and NbC, which were checked for their high values, were 4 to 9 times as high as published lattice parts.", "The conductivity would be 11% higher without four-phonon scattering, and 4% lower in the relaxation-time approximation.", "Our own correction for the longest sound waves, which phono3py's mesh samples poorly, gives 7% of the conductivity.", "At 600 K its phonons are strongly damped. Heat then also shifts their frequencies, which is left out, and can change the value by a third or more.", "A separate calculation of its harmonic spectrum, by frozen waves, found no imaginary mode at its own wavevectors."]}, "run_times": {"this_property": ["Drawing of randomly displaced supercells: 1 s on 4 vCPUs (AMD EPYC).", "r²SCAN+rVV10 single point, 182 runs: from 20 s (24 atoms, 36 k-points) to 1.7 min (40 atoms, 72 k-points) on 16 vCPUs, summing to 2.4 h.", "phono3py and FourPhonon, phonon Boltzmann transport with three-phonon scattering and randomly sampled four-phonon processes, after a fit of force constants to given forces (8 atoms, 1,309 three-phonon q-points): 3.7 min on 16 vCPUs (AMD EPYC).", "Together these used 40 vCPU-hours."]}}